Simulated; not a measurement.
{"formula": "CaIn2O4", "space_group": "Fd-3m", "property": "point defect", "of": {"defect": "Ca vacancy"}, "method": {"name": "HSE06 supercell at one k-point, with the atoms held where r²SCAN left them after a search in PBEsol, and corrected for its size", "program": "VASP 6.6.1, with our DFT code for the band gap and the permittivities, and pydefect 0.10.1 for the correction", "known_error": "This sort of defect wasn't checked systematically, but donors' levels deeper than 0.1 eV were 0.3 eV from measured ones on average, and anion vacancies' 0.5 eV; it binds localised holes less deeply than our study in r²SCAN, by up to 2 eV in the widest gaps."}, "notes": ["The remaining notes are on the crystal's structure and ground state.", "The gap in r²SCAN is typically 20 to 30% too narrow, by our tests."], "caution": "Some of these results are doubtful; see the notes after them.", "values": {"stable_charges": null, "transition_levels": null}, "structure": {"origin_choice": 2, "cell": {"a": 9.28}, "sites": [["Ca", "8a", 0.125, 0.125, 0.125], ["In", "16d", 0.5, 0.5, 0.5], ["O", "32e", 0.264, 0.264, 0.264]], "relaxed_in": "r²SCAN", "starting_structure": "a calculated one from the Materials Project"}, "ground_state": {"method": "r²SCAN", "program": "our DFT code", "energy_above_hull_meV_per_atom": 16, "magnetic_order": "none"}, "notes_on_the_results": {"notes": ["Charges from +4 to −2 were calculated, in a supercell of 84 atoms whose images lie 11.4 Å apart. There, at one mean-value k-point, away from Γ, VASP relaxed 35 defect structures with PBEsol, and then, with r²SCAN, the best at each charge that the defect held. A relaxation stops, often at its first step in the second functional, once it is predicted to gain under 4 meV more in the first or 8 meV in the second, and that gain is counted. One that runs out of steps may have up to 50 meV left. The size correction (after Kumagai and Oba) uses a static permittivity of 9.3.", "VASP then ran HSE06 on seven of the defect's structures and on the perfect cell, with the atoms held. Those are the states that were stable in r²SCAN or might become so, and the hybrid hasn't tested any other charge. The valence-band top is the perfect cell's highest level, moved by r²SCAN's step from its k-point to the true top, and the gap of 3.6 eV is HSE06's by our DFT code.", "Its levels in HSE06 aren't settled, since not every run finished soundly.", "Counting from the valence-band top, the study from r²SCAN's energies, in the same gap, has (+4/+3) at 0.44 eV; (+3/+1) at 0.94 eV; (+1/−1) unsettled at 1.04 eV; (−1/−2) at 1.94 eV. That study's energy at a charge of −1 isn't plain r²SCAN's, whose self-interaction tends to spread a carrier. The trapped hole's energy is taken from its orbital, as calculated in the same structure without that carrier. Not all of that study's levels are settled.", "These further numbers aren't settled. By HSE06's own states, at +4, +3, +2, +1, −1 and −2, (+4/+3) lies 0.65 eV above the valence-band top, (+3/+1) lies 0.97 eV above the valence-band top, (+1/−1) lies 1.41 eV above the valence-band top and (−1/−2) lies 1.52 eV above the valence-band top.", "The remaining notes are on the crystal's structure and ground state.", "The crystal lies 16 meV per atom above another structure of this formula, one built by analogy with a form of SrIn₂O₄, in space group Pnma."]}, "run_times": {"this_property": ["Our DFT code, r²SCAN single point (14 atoms, 4×4×4 k-mesh): 6 s on 4 vCPUs (Intel Xeon).", "Our DFT code, HSE06 single point with band energies (14 atoms, 4×4×4 k-mesh, bands at 1 k-point): 21 s on 16 vCPUs (Intel Xeon).", "Our DFT code, r²SCAN single point with band energies (14 atoms, 5×5×5 k-mesh, bands at 4 k-points): 4 s on 4 vCPUs (Intel Xeon 6975P-C).", "Our DFT code, r²SCAN DFPT Γ-point phonons, permittivity and Born charges with their ground state (14 atoms, 4×4×4 k-mesh, further k-points of its own for the field's response): 55 s on 4 vCPUs (Intel Xeon 6975P-C).", "pydefect, finite-size charge corrections, 45 runs: 2 to 4 s each on 4 vCPUs, summing to 1.9 min.", "Its runs, timed or not, include those on the perfect crystal, and the semilocal search for the defect's structures."]}}